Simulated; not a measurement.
{"formula": "V6FeAl", "space_group": "Pm-3", "property": "electric field gradients and quadrupole couplings", "method": {"name": "r²SCAN", "program": "dft", "known_error": "In our tests on 74 crystals, none a known magnet or with a U, 83 quadrupole couplings lay typically 10% from the measured ones, but small ones can be far off, and in four salts with nearly degenerate d orbitals Fe's Mössbauer splittings were mostly 1.6 to 3 times too large."}, "notes": ["The gradients are for atoms at rest. Vzz is the tensor's principal value of largest size. A coupling is the size of eQVzz/h, for the isotope's tabulated quadrupole moment Q (Stone, IAEA, INDC(NDS)-0833, 2021).", "The gradients are those of the magnetic state, whose order, uneven filling of the orbitals or slight distortion can give a site a gradient or an asymmetry that the structure's symmetry forbids. Where it makes a site's atoms differ, the largest is given. An NQR line leaves out the hyperfine field of that order, which would split it.", "The remaining notes are on the crystal's structure and ground state.", "r²SCAN puts the magnetic metals Cr, Fe and Co too low in energy beside many of their compounds, so one that has been made can seem unstable, most of all where that element is among its competing phases.", "r²SCAN can give a metal moments that are too large, or that the real one lacks, and can choose the wrong order."], "values": {"sites": {"V": {"Vzz_1e21_V_per_m2": 4.21, "asymmetry": 0.51, "Vzz_axis": "along ⟨100⟩ (towards a neighbouring V)", "isotope": "51V", "quadrupole_coupling_size_MHz": 5.3, "highest_NQR_line_MHz": 1.1}, "Fe": {"Vzz_1e21_V_per_m2": 0.0}, "Al": {"Vzz_1e21_V_per_m2": 0.0}}}, "structure": {"cell": {"a": 4.71}, "sites": [["V", "6f", 0.2426, 0, 0.5], ["Fe", "1a", 0, 0, 0], ["Al", "1b", 0.5, 0.5, 0.5]], "relaxed_in": "r²SCAN", "starting_structure": "a calculated one from the Open Quantum Materials Database"}, "ground_state": {"method": "r²SCAN", "program": "dft", "energy_above_hull_meV_per_atom": 49, "magnetic_order": "ferrimagnetic"}, "notes_on_the_results": {"notes": ["By Löwdin's projections, V's d orbitals hold 4.04 electrons, and dxy + dx²−y² − (dxz + dyz)/2 − dz² is −0.25, with z along the axis of Vzz. These counts move charge from anions to cations, so they compare only between sites with like neighbours, and to about 0.03 electron. A positive imbalance makes Vzz more positive, but uneven p orbitals, which aren't counted, often outweigh it."]}, "run_times": {"this_property": ["r²SCAN single point with electric field gradients, 2 runs (8 atoms, spin-polarised): 29 s (2,000 k-points) and 43 s (4,000 k-points) on 16 vCPUs (AMD EPYC).", "r²SCAN single point (8 atoms, 864 k-points, spin-polarised): 55 s on 4 vCPUs (AMD EPYC).", "Together these used 23 vCPU-minutes."]}}